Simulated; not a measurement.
{"subject": "Diffusion of Cu along the coincidence interface of Ru(0001) with Al-terminated α-Al2O3(0001)", "series": ["Solutes and the host's own atoms diffusing along the coincidence interface of Ru(0001) with Al-terminated α-Al2O3(0001), in which the moving element changes", "Diffusion of Cu along interfaces of Ru (hcp), in which the liner or cap changes"], "method": "Plane-wave PAW r²SCAN, at a cutoff of 540 eV, with no spin–orbit coupling, zero-point energy, tunnelling or entropy. The periodic cell has 164 sites and one defect, 9.4 Å from its images. Its size is fixed, as are the atoms at its second interface, 14.9 Å away through the Ru and 9.7 Å on the other side. The perfect crystal's cell has 96 sites, and meshes that are about as dense. A learned potential proposed the defect's forms and the hops between them, some of several atoms at once, from 4.5 Å into the Ru, where heights are negative, to 1.0 Å beyond the interface. The guest wasn't tried on the sites of the Al2O3 or inside that, where it may lie lower. An optimiser of ours then relaxed on r²SCAN's forces the forms that might be lowest, and the forms and saddles of the lowest routes, aiming at 0.03 eV/Å, on 6 k-points and with a Gaussian smearing of 0.25 eV. Those runs had no spin. It passed by those of the host's hops that the potential, corrected by the case's DFT results, put about 0.3 eV or more under their route's top. Hops in which atoms pass from site to site in a ring round the cell were left out. Each relaxed hop was traced from end to end, in steps that move no atom by more than about 1 Å, so a short one may have no points but its ends and its top. No frequencies were calculated. Each energy is a single point on 31 k-points, with a search for lower electronic states, extrapolated from a smearing of 0.15 eV. There the program solves a few k-points and interpolates to the rest, and the search's trials take a coarser mesh. The other methods are such single points on r²SCAN's deciding structures, on 31 k-points, scaled to their own volume of Ru: PBEsol (510 eV, lengths × 0.9954) and RPBE (510 eV, lengths × 1.0116). Lengths, charges and moments are r²SCAN's. A route is a chain of hops that carries Cu on without end, at least partly along the named direction, and its migration barrier is its highest point over that defect's lowest form. A guest and its vacancy or extra atom travel together, within about half the cell's width, so routes on which they part are left out. Each activation energy counts from the lowest state in its own cell, so where the interface binds the mover it can have a higher one than the crystal and still carry more. An activation energy adds the cost of forming that defect from the lowest state of Cu in the same cell, with the host's atoms taken from or given to the perfect crystal.", "known_errors": "In random cases without a gap, a second search, twice as hard and on another potential, changed the easiest direction's value by 0.03 eV on average (2% of the mean value), and by over 0.1 eV in 4 of 32, and the other direction's by 0.02 eV on average (1% of the mean value), and by over 0.1 eV in 3 of 32. In tests, mostly of metals' grain boundaries, a new search in a cell of about twice the area changed the easiest direction's value by 0.15 eV on average (8% of the mean value), and by over 0.1 eV in 7 of 12, and the other direction's by 0.13 eV on average (6% of the mean value), and by over 0.1 eV in 3 of 11. One ordered boundary or interface at 0 K isn't a real one, which is more disordered and has many routes.", "lab_check": "This sort missed its lab check, of activation energies along wires' interfaces. Differences between liners or caps were off by 0.39 eV, or 128% of their measured size. Real liners and caps are often amorphous, and ours are crystals.", "clean_interface": {"method": "r²SCAN", "surface_cells_of_wire_and_partner": [3, 1], "angle_between_their_shortest_lattice_vectors_deg": 30.0, "wire_strain_percent": 0, "partner_principal_strains_percent": [-1.6, -1.6], "wire_thickness_A": 14.9, "partner_thickness_A": 9.7, "wire_atoms_in_a_full_layer": 12, "wire_atoms_added_at_the_interface": 0, "wires_outer_layers": [{"atoms": 12, "spacing_from_the_partners_first_layer_A": 1.98}], "pairs_across_the_interface": {"Ru-Al": {"shortest_A": 2.57, "within_3.2_A": {"pairs_per_nm2": 15.8, "mean_A": 2.57}}, "Ru-O": {"shortest_A": 2.3, "within_2.54_A": {"pairs_per_nm2": 15.8, "mean_A": 2.3}}}, "work_of_separation_J_m2": 1.55, "work_of_parting_one_layer_within_the_wire_J_m2": 6.49, "found_by": "learned potentials' searches over translations and the number of the wire's atoms, with the lowest forms relaxed in r²SCAN. The orientation and termination were chosen, and the interface was kept sharp.", "works_between_the_materials": "They're of this form in a slab with the oxide's far face bare, since a second interface raises them."}, "in_the_perfect_crystal": [{"defect": "Cu on a site", "searched": {"PET-MAD": {"starts": 5, "forms": 1}, "r²SCAN": {"forms": 1}}, "forms": [{"form": "A", "Cu": {"neighbours_A": {"Ru": [2.65, 2.65, 2.65, 2.65, 2.65, 2.65, 2.71, 2.71, 2.71, 2.71, 2.71, 2.71]}, "next_atom_beyond_those_A": 3.78, "Voronoi_volume_A3": 13.6, "from_the_nearest_Ru_site_A": 0.0, "Bader_charge_e": 0.07}, "over_the_lowest_form_eV": {"r²SCAN": 0.0}}], "lowest_form_over_the_lowest_state_of_Cu_here_eV": {"r²SCAN": 0.0, "PBEsol": 0.0, "RPBE": 0.0}}, {"defect": "Cu in place of Ru, with one Ru vacancy", "searched": {"PET-MAD": {"starts": 40, "forms": 9, "paths": 29}, "r²SCAN": {"forms": 6, "paths": 2, "further_tops_looked_at": 2}}, "forms": [{"form": "A", "Cu": {"neighbours_A": {"Ru": [2.62, 2.62, 2.65, 2.67, 2.67, 2.67, 2.67, 2.7, 2.7, 2.72, 2.72]}, "next_atom_beyond_those_A": 3.76, "Voronoi_volume_A3": 14.6, "from_the_nearest_Ru_site_A": 0.03, "Bader_charge_e": 0.06}, "emptiest_Ru_site_before_it_was_emptied": {"neighbours_A": {"Ru": [2.64, 2.64, 2.64, 2.64, 2.64, 2.64, 2.7, 2.7, 2.7, 2.7, 2.7, 2.7]}, "next_atom_beyond_those_A": 3.78, "Voronoi_volume_A3": 13.5}, "nearest_atom_to_that_site_now_A": 2.61, "Cu_to_that_A": 2.62, "over_the_lowest_form_eV": {"r²SCAN": 0.0}}, {"form": "B", "Cu": {"neighbours_A": {"Ru": [2.64, 2.64, 2.64, 2.64, 2.65, 2.65, 2.69, 2.7, 2.71, 2.72, 2.76]}, "next_atom_beyond_those_A": 3.75, "Voronoi_volume_A3": 14.6, "from_the_nearest_Ru_site_A": 0.02, "Bader_charge_e": 0.05}, "emptiest_Ru_site_before_it_was_emptied": {"neighbours_A": {"Ru": [2.64, 2.64, 2.64, 2.64, 2.64, 2.64, 2.7, 2.7, 2.7, 2.7, 2.7, 2.7]}, "next_atom_beyond_those_A": 3.78, "Voronoi_volume_A3": 13.5}, "nearest_atom_to_that_site_now_A": 2.61, "Cu_to_that_A": 2.69, "over_the_lowest_form_eV": {"r²SCAN": 0.03}}], "lowest_form_over_the_lowest_state_of_Cu_here_eV": {"r²SCAN": 2.62, "PBEsol": 2.84, "RPBE": 2.45}, "main_hops": [{"hop": 1, "between_forms": ["A", "A"], "atoms_that_move_A": [["Cu", 2.59]], "Cu_at_the_top": {"neighbours_A": {"Ru": [2.42, 2.42, 2.42, 2.42]}, "next_atom_beyond_those_A": 2.97, "Voronoi_volume_A3": 17.1, "Bader_charge_e": 0.15}, "top_over_its_two_ends_eV": {"r²SCAN": [1.29, 1.29]}, "top_over_the_lowest_form_eV": {"r²SCAN": 1.29}}, {"hop": 2, "between_forms": ["A", "B"], "atoms_that_move_A": [["Ru", 2.6]], "Ru_at_the_top": {"neighbours_A": {"Ru": [2.42, 2.45, 2.46], "Cu": [2.48]}, "next_atom_beyond_those_A": 2.92, "Voronoi_volume_A3": 17.2, "Bader_charge_e": 0.05}, "top_over_its_two_ends_eV": {"r²SCAN": [2.12, 2.09]}, "top_over_the_lowest_form_eV": {"r²SCAN": 2.12}}], "lowest_route_in_any_direction": {"hops_in_a_repeat": 6, "repeat_A": 4.26, "highest_hop": 2, "migration_barrier_eV": {"r²SCAN": 2.12, "PBEsol": 2.18, "RPBE": 1.98}}}, {"defect": "Cu as an interstitial, or on a site beside an interstitial Ru atom", "not_calculated": "The learned potential put this defect's forms, and any routes that it found, over 1 eV above another's."}], "at_the_interface": [{"defect": "Cu on a site", "searched": {"PET-MAD": {"starts": 20, "forms": 5}, "r²SCAN": {"forms": 2}}, "forms": [{"form": "A", "Cu": {"height_A": -0.84, "neighbours_A": {"O": [2.18]}, "next_atom_beyond_those_A": 2.62, "Voronoi_volume_A3": 13.8, "from_the_nearest_Ru_site_A": 0.17}, "host_atoms_well_off_their_sites": 1, "over_the_lowest_form_eV": {"r²SCAN": 0.0}}]}, {"defect": "Cu in place of Ru, with one Ru vacancy", "searched": {"PET-MAD": {"starts": 76, "forms": 44, "paths": 141}, "r²SCAN": {"forms": 10, "paths": 6, "further_tops_looked_at": 7}}, "forms": [{"form": "A", "Cu": {"height_A": -1.03, "neighbours_A": {"O": [2.45], "Al": [2.47], "Ru": [2.57, 2.58, 2.59, 2.61, 2.65, 2.66, 2.7, 2.77, 2.79]}, "next_atom_beyond_those_A": 3.47, "Voronoi_volume_A3": 13.4, "from_the_nearest_Ru_site_A": 0.1}, "emptiest_Ru_site_before_it_was_emptied": {"height_A": -0.99, "neighbours_A": {"O": [2.3], "Ru": [2.56, 2.56, 2.61, 2.64, 2.64, 2.65, 2.65, 2.83, 2.83], "Al": [2.57]}, "next_atom_beyond_those_A": 3.45, "Voronoi_volume_A3": 13.2}, "nearest_atom_to_that_site_now_A": 2.33, "Cu_to_that_A": 4.64, "over_the_lowest_form_eV": {"r²SCAN": 0.0}}, {"form": "B", "Cu": {"height_A": -0.98, "neighbours_A": {"O": [2.36], "Al": [2.5], "Ru": [2.59, 2.6, 2.6, 2.65, 2.68, 2.68, 2.77, 2.79]}, "next_atom_beyond_those_A": 3.45, "Voronoi_volume_A3": 14.6, "from_the_nearest_Ru_site_A": 0.05, "Bader_charge_e": 0.08}, "emptiest_Ru_site_before_it_was_emptied": {"height_A": -0.99, "neighbours_A": {"O": [2.3], "Ru": [2.56, 2.56, 2.61, 2.64, 2.64, 2.65, 2.65, 2.83, 2.83], "Al": [2.57]}, "next_atom_beyond_those_A": 3.45, "Voronoi_volume_A3": 13.2}, "nearest_atom_to_that_site_now_A": 2.33, "Cu_to_that_A": 2.6, "over_the_lowest_form_eV": {"r²SCAN": 0.21}}, {"form": "C", "Cu": {"height_A": -1.0, "neighbours_A": {"O": [2.39], "Al": [2.44], "Ru": [2.58, 2.58, 2.61, 2.62, 2.65, 2.65, 2.7, 2.8]}, "next_atom_beyond_those_A": 3.44, "Voronoi_volume_A3": 13.9, "from_the_nearest_Ru_site_A": 0.04}, "emptiest_Ru_site_before_it_was_emptied": {"height_A": -0.99, "neighbours_A": {"O": [2.3], "Ru": [2.56, 2.56, 2.61, 2.64, 2.64, 2.65, 2.65, 2.83, 2.83], "Al": [2.57]}, "next_atom_beyond_those_A": 3.45, "Voronoi_volume_A3": 13.2}, "nearest_atom_to_that_site_now_A": 2.36, "Cu_to_that_A": 2.82, "over_the_lowest_form_eV": {"r²SCAN": 0.32}}, {"form": "D", "Cu": {"height_A": -1.0, "neighbours_A": {"O": [2.38], "Al": [2.44], "Ru": [2.58, 2.58, 2.61, 2.62, 2.65, 2.66, 2.69, 2.8]}, "next_atom_beyond_those_A": 3.41, "Voronoi_volume_A3": 13.9, "from_the_nearest_Ru_site_A": 0.04}, "emptiest_Ru_site_before_it_was_emptied": {"height_A": -0.99, "neighbours_A": {"O": [2.3], "Ru": [2.56, 2.56, 2.61, 2.64, 2.64, 2.65, 2.65, 2.83, 2.83], "Al": [2.57]}, "next_atom_beyond_those_A": 3.45, "Voronoi_volume_A3": 13.2}, "nearest_atom_to_that_site_now_A": 2.37, "Cu_to_that_A": 2.83, "over_the_lowest_form_eV": {"r²SCAN": 0.33}}], "main_hops": [{"hop": 1, "between_forms": ["C", "D"], "atoms_that_move_A": [["Cu", 2.82]], "Cu_at_the_top": {"height_A": -1.18, "neighbours_A": {"Al": [2.29], "Ru": [2.31, 2.35, 2.55, 2.69, 2.69]}, "next_atom_beyond_those_A": 2.97, "Voronoi_volume_A3": 16.1, "Bader_charge_e": -0.17}, "top_over_its_two_ends_eV": {"r²SCAN": [1.61, 1.61]}, "top_over_the_lowest_form_eV": {"r²SCAN": 1.93}}, {"hop": 2, "between_forms": ["one that isn't listed", "B"], "atoms_that_move_A": [["Ru", 2.57]], "Ru_at_the_top": {"height_A": -0.87, "neighbours_A": {"Ru": [2.41, 2.46, 2.86, 2.95], "Cu": [2.5], "O": [2.51, 2.53], "Al": [2.67]}, "next_atom_beyond_those_A": 3.21, "Voronoi_volume_A3": 16.2, "Bader_charge_e": 0.22, "moment_muB": 1.57}, "top_over_the_lowest_form_eV": {"r²SCAN": 2.06}}, {"hop": 3, "between_forms": ["B", "C"], "atoms_that_move_A": [["Ru", 2.58]], "Ru_at_the_top": {"height_A": -0.96, "neighbours_A": {"Ru": [2.41, 2.49, 2.67, 2.79], "Cu": [2.44], "Al": [2.61], "O": [2.66, 2.69]}, "next_atom_beyond_those_A": 3.23, "Voronoi_volume_A3": 16.1, "Bader_charge_e": 0.04, "moment_muB": 1.1}, "top_over_its_two_ends_eV": {"r²SCAN": [1.97, 1.85]}, "top_over_the_lowest_form_eV": {"r²SCAN": 2.17}}, {"hop": 4, "between_forms": ["one that isn't listed", "C"], "atoms_that_move_A": [["Ru", 2.65]], "Ru_at_the_top": {"height_A": -1.81, "neighbours_A": {"Ru": [2.47, 2.47, 2.48, 2.73, 2.82, 2.98, 3.08], "Cu": [2.53], "Al": [2.66]}, "next_atom_beyond_those_A": 3.41, "Voronoi_volume_A3": 16.5, "Bader_charge_e": -0.25}, "top_over_the_lowest_form_eV": {"r²SCAN": 2.21}}, {"hop": 5, "between_forms": ["one that isn't listed", "D"], "atoms_that_move_A": [["Ru", 2.65]], "Ru_at_the_top": {"height_A": -1.82, "neighbours_A": {"Ru": [2.46, 2.47, 2.48, 2.72, 2.83, 2.97, 3.08], "Cu": [2.53], "Al": [2.66]}, "next_atom_beyond_those_A": 3.41, "Voronoi_volume_A3": 16.5, "Bader_charge_e": -0.25}, "top_over_the_lowest_form_eV": {"r²SCAN": 2.21}}], "lowest_route_along_[2-1-10]": {"hops_in_a_repeat": 7, "repeat_A": {"[2-1-10]": 4.06, "[01-10]": 2.34}, "highest_hop": 5, "migration_barrier_eV": {"r²SCAN": 2.21, "PBEsol": 2.3, "RPBE": 2.1}}, "lowest_route_along_[01-10]": {"hops_in_a_repeat": 7, "repeat_A": {"[2-1-10]": 4.06, "[01-10]": 2.34}, "highest_hop": 5, "migration_barrier_eV": {"r²SCAN": 2.21, "PBEsol": 2.3, "RPBE": 2.1}}}, {"defect": "Cu as an interstitial, or on a site beside an interstitial Ru atom", "searched": {"PET-MAD": {"starts": 102, "paths": 156}, "r²SCAN": {"paths": 1, "further_tops_looked_at": 2}}, "main_hops": [{"hop": 1, "between_forms": ["B", "C"], "atoms_that_move_A": [["Cu", 2.66], ["Al", 1.05]], "Cu_at_the_top": {"height_A": 0.38, "neighbours_A": {"O": [1.96, 1.99, 1.99]}, "next_atom_beyond_those_A": 2.29, "Voronoi_volume_A3": 10.0}}], "lowest_route_along_[2-1-10]": {"hops_in_a_repeat": 4, "repeat_A": {"[2-1-10]": 4.06, "[01-10]": 2.34}, "highest_hop": 1}, "lowest_route_along_[01-10]": {"hops_in_a_repeat": 4, "repeat_A": {"[2-1-10]": 4.06, "[01-10]": 2.34}, "highest_hop": 1}}], "no_result": "These searches give no activation energy along the interface, since its energies there include the clean cell's own gain.", "run_times": ["search for forms and paths on the learned potential PET-MAD, 18 runs (95 to 165 atoms): 2 to 3,589 s each on 8 vCPUs (AMD EPYC, Intel Xeon).", "search for forms and paths on the learned potential PET-MAD, 2 runs (163 to 165 atoms): 865 to 886 s each on 16 vCPUs (AMD EPYC, Intel Xeon).", "force constants on the learned potential PET-MAD, from which DFT's optimiser starts, 11 runs (163 to 165 atoms): 49 to 203 s each on 8 vCPUs (AMD EPYC, Intel Xeon).", "r²SCAN relaxations of forms, paths and saddles in the DFT code, 14 runs (163 to 165 atoms): 14 to 217 s each on one H100.", "r²SCAN single point, with a search for lower electronic states, in the DFT code, 15 runs (163 to 165 atoms): 54 to 133 s each on one H100.", "PBEsol stresses of the perfect crystal, for its lattice, in the DFT code (2 atoms): 13 s on 16 vCPUs (AMD EPYC).", "PBEsol single point, with a search for lower electronic states, in the DFT code, 7 runs (163 to 165 atoms): 29 to 37 s each on one H100.", "RPBE stresses of the perfect crystal, for its lattice, in the DFT code (2 atoms): 13 s on 16 vCPUs (AMD EPYC).", "RPBE single point, with a search for lower electronic states, in the DFT code, 7 runs (163 to 165 atoms): 29 to 38 s each on one H100.", "r²SCAN relaxations of forms, paths and saddles in the DFT code, 7 runs (95 to 96 atoms): 197 to 1,782 s each on 8 vCPUs (AMD EPYC, Intel Xeon).", "r²SCAN single point, with a search for lower electronic states, in the DFT code, 2 runs (96 atoms): 357 to 807 s each on 16 vCPUs (AMD EPYC, Intel Xeon).", "PBEsol single point, with a search for lower electronic states, in the DFT code, 5 runs (95 to 96 atoms): 311 to 962 s each on 8 vCPUs (AMD EPYC, Intel Xeon).", "RPBE single point, with a search for lower electronic states, in the DFT code, 5 runs (95 to 96 atoms): 413 to 1,131 s each on 8 vCPUs (AMD EPYC, Intel Xeon).", "r²SCAN single point, with a search for lower electronic states, in the DFT code, 4 runs (95 atoms): 1,528 to 3,726 s each on 8 vCPUs (Intel Xeon)."]}